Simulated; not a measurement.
{"formula": "LaScO3", "space_group": "Pnma", "property": "point defect", "of": {"defect": "F on O's site", "site": ["O", "4c", 0.4679, 0.25, 0.598]}, "method": {"name": "r²SCAN supercell at one k-point, searched from several starting structures in PBEsol, corrected for its size, and set against HSE06's band edges", "program": "VASP 6.6.1, with our DFT code for the band edges and the permittivity, and pydefect 0.10.1 for the correction", "known_error": "Twenty donors' levels were 0.15 eV from measured ones on average, but the seven deeper than 0.1 eV were 0.4 off and the worst 1.4; formation energies were 0.5 eV off for Schottky and Frenkel pairs, nearly all in halides, and a like calculation of neutral oxygen vacancies was 0.8 eV off."}, "notes": ["The remaining notes are on the crystal's structure and ground state.", "The gap in r²SCAN is typically 20 to 30% too narrow, by our tests."], "caution": "Some of these results are doubtful; see the notes after them.", "structure": {"cell": {"a": 5.796, "b": 8.097, "c": 5.678}, "sites": [["La", "4c", 0.0438, 0.25, 0.4891], ["Sc", "4a", 0, 0, 0], ["O", "4c", 0.4679, 0.25, 0.598], ["O", "8d", 0.2042, 0.5522, 0.7043]], "relaxed_in": "r²SCAN", "starting_structure": "a measured one from the Crystallography Open Database"}, "values": {"host_band_gap_eV": 5.85, "stable_charges": [1, -1], "further_charges_may_be_stable": true, "transition_levels": [{"charges": "+1/-1", "above_valence_band_eV": 5.53, "below_conduction_band_eV": 0.32}], "formation_energy_with_fermi_level_at_valence_band_top_eV": {"+1": -4.18, "-1": 6.89}, "formation_energy_with_fermi_level_in_mid_gap_eV": -1.25, "growth_for_these_energies": {"favours_the_defect": "most", "chemical_potentials_from_elements_at_0_K_eV": {"F": -6.13, "O": -6.35}, "in_equilibrium_with": ["elemental La", "solid Sc₂O₃ from the Materials Project", "solid LaOF from the Materials Project"]}}, "ground_state": {"method": "r²SCAN", "program": "our DFT code", "energy_above_hull_meV_per_atom": 0, "magnetic_order": "none"}, "notes_on_the_results": {"notes": ["Charges from +1 to −1 were calculated, in a supercell of 80 atoms whose images lie 11.4 Å apart. There, at one mean-value k-point, away from Γ, VASP relaxed ten defect structures with PBEsol, and then, with r²SCAN, the best at each charge that the defect held. A relaxation stops, often at its first step in the second functional, once it is predicted to gain under 4 meV more in the first or 8 meV in the second, and that gain is counted. One that runs out of steps may have up to 50 meV left. The size correction (after Kumagai and Oba) uses a static permittivity of 29 to 31 by axis. Of two sites it is on the one that is lowest at a charge of +1, by 0.04 eV in PBEsol. Its other charges were started only there, and on another site its levels may differ.", "Aligned by the mean electrostatic potential, HSE06's valence-band top lies 0.70 eV below r²SCAN's, and its conduction-band bottom 0.62 eV above r²SCAN's, whose gap is 4.53 eV with the supercell's settings. Unless it is said below, a deep level stays put while those edges move, so its depth changes by that edge's shift.", "The level (+1/−1) takes more than one electron at once, but there the charge 0 lies 0.01 eV higher with its electron self-trapped (and its self-interaction taken out), so near that a negative U isn't shown.", "At a charge of +1, it has 2 Sc at 2.23 Å and 2 La at 2.50 to 2.64 Å, where O had 2 Sc at 2.11 Å and 2 La at 2.39 to 2.53 Å. At a charge of −1, it has 2 Sc at 2.28 Å, 2 La at 2.32 to 2.43 Å and 3 O at 2.66 to 2.73 Å, where O had 2 Sc at 2.11 Å and 2 La at 2.39 to 2.53 Å, and lies 0.8 Å off the site.", "The following capture's numbers are only for information, and aren't settled, since one of its two states is never stable. At a charge of 0 the defect can capture a hole from the valence-band top, which frees 5.54 eV. The atoms then move, by 2.3 amu^½ Å in mass-weighted distance, and give 0.76 eV to phonons, so the emission peaks at 4.79 eV. Of that relaxation, 0.31 eV is the correction for the cell's size, mostly for the ions' polarisation beyond it. The motion and its forces are only those within the cell. By the forces that set off that motion, the phonons' mean energy is 64 meV, and so the Huang–Rhys factor is 12. That makes the band 0.52 eV wide at half its height in the cold, and 0.56 eV at 300 K. The two states' parabolas cross 7.5 eV up, which is the classical barrier to capture without light. Any error in HSE06's gap passes into these energies. This capture is at the level (+1/0), 5.54 eV above the valence-band top and 0.30 eV below the conduction-band bottom. That isn't among the levels above, since the state at a charge of 0 misses being stable by 0.01 eV where it comes nearest. In that state the electron traps itself. 53% of its orbital is on one Sc, with 20% on one La nearby. The Sc's 5 bonds to O, of 2.01 to 2.11 Å, lengthen by between 0.03 and 0.08 Å, and its bond to F, of 2.23 Å, hardly changes.", "Much of the conduction-band bottom lies on La, whose 4f levels r²SCAN misplaces, so the defect's levels are less sure than usual.", "With the Fermi level at the valence-band top, the formation energy is 1.37 eV at a charge of 0. By these runs that charge is never stable.", "F₂ and O₂ are taken as no richer than at 1000 K and 1 bar, and all else is at 0 K. With the Fermi level less than 4.18 eV above the valence-band top its energy is below zero, so it would form until it had pushed the Fermi level back.", "The level (+1/−1) lies inside r²SCAN's own conduction band, and would leave the gap if it moved with that edge to HSE06's. Only the nearest neighbours are listed, so longer bonds may be left out. HSE06 often makes so wide a gap too narrow, by a few tenths of an eV or, in the widest, by over 2 eV, so levels may lie further from one edge or both than is given, and one just inside the true gap may be missed. The edges' error also passes into the formation energies of charged states, and of those with a shallow or localised carrier."]}, "run_times": {"this_property": ["Our DFT code, r²SCAN single point (20 atoms, 36 k-points): 10 s on 4 vCPUs (AMD EPYC).", "Our DFT code, HSE06 single point with band energies (20 atoms, 24 k-points, bands at 4 k-points): 71 s on 16 vCPUs (AMD EPYC).", "Our DFT code, r²SCAN single point with band energies (20 atoms, 90 k-points, bands at 4 k-points): 12 s on 4 vCPUs (AMD EPYC).", "Our DFT code, r²SCAN DFPT Γ-point phonons, permittivity and Born charges with their ground state (20 atoms, 36 k-points, further k-points of its own for the field's response): 31 s on 16 vCPUs (AMD EPYC).", "pydefect, finite-size charge corrections, 16 runs: 2 to 4 s each on 4 vCPUs (AMD EPYC), summing to 46 s.", "Its runs, timed or not, include those on the perfect crystal, and any on an element, but not those behind its hull of competing phases."]}}